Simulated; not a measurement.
{"formula": "Nd4B4O11F2", "space_group": "C2/c", "property": "Bader charges", "method": {"name": "r²SCAN, with Bader's analysis of the density", "program": "our DFT code", "known_error": "In our tests on ten compounds of lanthanides with 4f in the core, our DFT code's charge on the lanthanide was 0.03 to 0.08 e higher than VASP's, and no other element's differed by more."}, "notes": ["Sites are numbered by element in the order of the structure's list, and are given only where an element's atoms differ by 0.05 e or more.", "A Bader charge is not an oxidation state: in a salt it's usually smaller, and in an alloy it also counts how the atoms share the space.", "Our own script averages the atoms' charges, and gives any maximum of the density on a bond between two like atoms of a non-metal or metalloid to those atoms.", "The remaining notes are on the crystal's structure and ground state.", "Nd is calculated as trivalent, with its 4f electrons held in the core, so their moment and levels are left out. Its PAW file is pslibrary's, regenerated with an added f projector that was set by agreement with VASP.", "The gap in r²SCAN is usually too narrow, but the 4f levels that are left out, above all Pr's and Tb's, can really lie inside a wide gap, and make the real one narrower still."], "structure": {"cell": {"a": 13.885, "b": 4.706, "c": 13.971, "beta": 91.07}, "sites": [["Nd", "8f", 0.0583, 0.0262, 0.3707], ["Nd", "8f", 0.2211, 0.0228, 0.1283], ["B", "8f", 0.0925, 0.4818, 0.215], ["B", "8f", 0.0944, 0.4503, 0.5271], ["O", "4e", 0, 0.358, 0.25], ["O", "8f", 0.0804, 0.164, 0.5371], ["O", "8f", 0.0876, 0.376, 0.1073], ["O", "8f", 0.0997, 0.2206, 0.7253], ["O", "8f", 0.1125, 0.444, 0.9383], ["O", "8f", 0.171, 0.3192, 0.2574], ["F", "8f", 0.23, 0.0217, 0.4244]], "relaxed_in": "r²SCAN", "starting_structure": "a calculated one from the Materials Project"}, "values": {"mean_charges_e": {"Nd": 2.31, "B": 2.42, "O": -1.57, "F": -0.84}, "charges_of_unlike_sites_e": {"O1": -1.59, "O2": -1.56, "O3": -1.61, "O4": -1.55, "O5": -1.57, "O6": -1.53}, "mean_basin_volumes_Å3": {"Nd": 15.6, "B": 1.3, "O": 12.3, "F": 12.4}}, "ground_state": {"method": "r²SCAN", "program": "our DFT code", "energy_above_hull_meV_per_atom": 0, "magnetic_order_without_4f_moments": "none"}, "run_times": {"this_property": ["Our DFT code, r²SCAN single point with Bader charges (42 atoms, 80 k-points): 45 s on 16 vCPUs (AMD EPYC)."]}}